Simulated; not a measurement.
{"formula": "Ba2RhIrGe2", "space_group": "P-4m2", "property": "magnetic moments under pressure", "method": {"name": "r²SCAN+rVV10, from cells of slightly less and more volume with the shape and atoms relaxed, at 0 K", "program": "dft", "known_error": "In our tests of r²SCAN on three strongly magnetic metals, the net moment's fall with pressure was within 12% of the measured one in two of them, but three times too small in YFe₂, and in 29 crystals whose d ln m/d ln V was 1 or more, another meta-GGA found no magnetic order in half, and typically differed by a factor of two in the rest."}, "notes": ["Its molecules, chains or layers are only weakly bound to one another, so the modulus, and any slope per GPa, is rough.", "The values leave out spin–orbit coupling."], "caution": "The crystal's structure or ground state is in some doubt; see the notes after the results.", "values": {"log_moment_slope_with_log_volume": -1.82, "hydrostatic_bulk_modulus_GPa": 24.8}, "structure": {"cell": {"a": 4.189, "c": 9.647}, "sites": [["Ba", "2g", 0, 0.5, 0.2934], ["Rh", "1a", 0, 0, 0], ["Ir", "1b", 0.5, 0.5, 0], ["Ge", "2g", 0, 0.5, 0.8669]], "relaxed_in": "r²SCAN+rVV10", "starting_structure": "a calculated one from the Open Quantum Materials Database"}, "ground_state": {"method": "r²SCAN+rVV10", "program": "dft", "energy_above_hull_meV_per_atom": 0, "magnetic_order": "ferromagnetic", "kind_of_order_is_decided_in_this_method": false}, "notes_on_the_results": {"notes": ["With 2% less and more volume (steps of 0.02 in ln V), and the shape and atoms relaxed, in the same magnetic order, the pressure changes by +0.53 and −0.46 GPa, which is a bulk modulus of 24.8 GPa. Each 1% of volume changes a by 0.09% and c by 0.82%.", "The integral of the spin density's size, which is 0.13 μB per atom, changes by +3.08% when squeezed and by −4.22% when stretched, so d ln m/d ln V is −1.82. The net moment changes by +0.022 and −0.031 μB per formula unit.", "The remaining notes are on the crystal's structure and ground state.", "The magnetic order is undecided, since a rougher run with opposed spins, which are slight within the atomic spheres, ended near or below parallel spins and wasn't followed up. DFT often gives a metal weak moments that the real one lacks, so this one's may not be real.", "The moments vanish in a run with spin–orbit coupling, so the magnetic order that is given may exist only without it."]}, "run_times": {"this_property": ["r²SCAN+rVV10 relaxation in a fixed cell, 5 runs (6 atoms, 576 k-points, spin-polarised): from 17 s (1 step) to 35 s (4 steps) on 16 vCPUs (AMD EPYC), summing to 2.2 min."]}}